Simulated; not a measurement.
{"formula": "BaScMgBi2", "space_group": "I-4m2", "property": "magnetic moments under pressure", "method": {"name": "r²SCAN+rVV10, from cells of slightly less and more volume with the shape and atoms relaxed, at 0 K", "program": "dft", "known_error": "In our tests of r²SCAN on three strongly magnetic metals, the net moment's fall with pressure was within 12% of the measured one in two of them, but three times too small in YFe₂, and in 29 crystals whose d ln m/d ln V was 1 or more, another meta-GGA found no magnetic order in half, and typically differed by a factor of two in the rest."}, "notes": ["The values leave out spin–orbit coupling."], "caution": "The crystal's structure or ground state is in some doubt; see the notes after the results.", "values": {"log_moment_slope_with_log_volume": 1.64, "hydrostatic_bulk_modulus_GPa": 37.7}, "structure": {"cell": {"a": 4.642, "c": 14.833}, "sites": [["Ba", "2a", 0, 0, 0], ["Sc", "2c", 0, 0.5, 0.25], ["Mg", "2d", 0, 0.5, 0.75], ["Bi", "4e", 0, 0, 0.3738]], "relaxed_in": "r²SCAN+rVV10", "starting_structure": "a calculated one from the Alexandria database"}, "ground_state": {"method": "r²SCAN+rVV10", "program": "dft", "energy_above_hull_meV_per_atom": 67, "magnetic_order": "antiferromagnetic", "kind_of_order_is_decided_in_this_method": false}, "notes_on_the_results": {"notes": ["With 2% less and more volume (steps of 0.02 in ln V), and the shape and atoms relaxed, in the same magnetic order, the pressure changes by +0.79 and −0.72 GPa, which is a bulk modulus of 37.7 GPa. Each 1% of volume changes a by 0.30% and c by 0.40%.", "The integral of the spin density's size, which is 0.14 μB per atom, changes by −3.41% when squeezed and by +3.15% when stretched, so d ln m/d ln V is 1.64.", "The remaining notes are on the crystal's structure and ground state.", "The magnetic order is undecided, since the lowest states are too close to rank with confidence. DFT often gives a metal weak moments that the real one lacks, so this one's may not be real.", "In its magnetic order, a distortion shifts atoms by up to 0.05 Å, which is averaged out in the structure that is given."]}, "run_times": {"this_property": ["r²SCAN+rVV10 relaxation in a fixed cell, 7 runs (20 atoms, 144 k-points, spin-polarised): from 2.7 min (3 steps) to 7.9 min (4 steps) on 16 vCPUs, summing to 35 min."]}}